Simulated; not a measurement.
{"series": "Capture at the levels of C_i in SiGe, ordered as zinc blende (the real alloy is random)", "what_changes": "the charge", "about": "These values are gathered from the members' own records, and the series may have further members that aren't given here. A pair of members is compared in the methods that have both. The methods disagree on it if two put it in opposite orders, each by more than any stated margin, and it's otherwise too close to tell if one is within that margin. Signs are counted likewise. A percentage is null where the mean size is within the margin. Agreement between methods doesn't show that they're right.", "quantities": [{"quantity": "the level above the valence band, in eV", "methods_and_checks": ["DFT, in supercells of 120 to 224 sites, with the screened hybrid HSE06, r²SCAN with 1/ε∞ of exact exchange (DD-r²SCAN), the middle-range hybrid HISS and plain r²SCAN. Each has its own band edges and its own curves, along the line between the two charges' minima. A small v is a vacancy. HSE06's levels passed their lab check, missing 55 measured ones, mostly in Si, Ge and GaN, by 0.13 eV on average (10% of the gap), while HISS's and r²SCAN's failed it. HSE06's differences within a host missed by 0.14 eV, nearly their own mean size, its only three in oxides were about 0.4 eV too shallow, and no gate oxide or silicon nitride was checked."], "members": [{"member": "(+1/0)", "HSE06": 0.26, "DD-r²SCAN": 0.27, "HISS": 0.45, "r²SCAN": 0.11}, {"member": "(0/-1)", "note": "Its own record has further notes.", "HSE06": 0.86, "DD-r²SCAN": 0.78, "HISS": 1.06, "r²SCAN": 0.6}], "agreement": {"margin": 0.03, "all methods": {"on_each_member's_sign": {"agree": 2, "disagree": 0}, "on_each_pair's_order": {"disagree": 0}}, "DD-r²SCAN against HSE06": {"on_each_member's_sign": {"agree": 2, "disagree": 0}, "on_each_pair's_order": {"disagree": 0}, "mean_difference": -0.035, "mean_absolute_difference_as_percent_of_the_mean_size": 8.0, "mean_absolute_difference_in_changes_between_members_as_percent_of_their_mean_size": 15.0}, "HISS against HSE06": {"on_each_member's_sign": {"agree": 2, "disagree": 0}, "on_each_pair's_order": {"disagree": 0}, "mean_difference": 0.195, "mean_absolute_difference_as_percent_of_the_mean_size": 34.8, "mean_absolute_difference_in_changes_between_members_as_percent_of_their_mean_size": 1.7}, "r²SCAN against HSE06": {"on_each_member's_sign": {"agree": 2, "disagree": 0}, "on_each_pair's_order": {"disagree": 0}, "mean_difference": -0.205, "mean_absolute_difference_as_percent_of_the_mean_size": 36.6, "mean_absolute_difference_in_changes_between_members_as_percent_of_their_mean_size": 18.3}}}, {"quantity": "the mean of the two charges' relaxation energies, in eV", "methods_and_checks": ["DFT, in supercells of 120 to 224 sites, with the screened hybrid HSE06, r²SCAN with 1/ε∞ of exact exchange (DD-r²SCAN), the middle-range hybrid HISS and plain r²SCAN. Each has its own band edges and its own curves, along the line between the two charges' minima. A small v is a vacancy. These missed their lab check: 20 in HSE06, mostly in GaN, were too large by 0.17 eV on average (53% of their mean), as an offset and not a factor, though changes within a host were good to 28%."], "members": [{"member": "(+1/0)", "HSE06": 0.11, "DD-r²SCAN": 0.11, "HISS": 0.14, "r²SCAN": 0.09}, {"member": "(0/-1)", "note": "Its own record has further notes.", "HSE06": 0.11, "DD-r²SCAN": 0.11, "HISS": 0.11, "r²SCAN": 0.1}], "agreement": {"margin": 0.03, "all methods": {"on_each_member's_sign": {"agree": 2, "disagree": 0}, "on_each_pair's_order": {"agree": 0, "disagree": 0}}, "DD-r²SCAN against HSE06": {"on_each_member's_sign": {"agree": 2, "disagree": 0}, "on_each_pair's_order": {"agree": 0, "disagree": 0}, "mean_difference": 0.0, "mean_absolute_difference_as_percent_of_the_mean_size": 0.0, "mean_absolute_difference_in_changes_between_members_as_percent_of_their_mean_size": null}, "HISS against HSE06": {"on_each_member's_sign": {"agree": 2, "disagree": 0}, "on_each_pair's_order": {"agree": 0, "disagree": 0}, "mean_difference": 0.015, "mean_absolute_difference_as_percent_of_the_mean_size": 13.6, "mean_absolute_difference_in_changes_between_members_as_percent_of_their_mean_size": null}, "r²SCAN against HSE06": {"on_each_member's_sign": {"agree": 2, "disagree": 0}, "on_each_pair's_order": {"agree": 0, "disagree": 0}, "mean_difference": -0.015, "mean_absolute_difference_as_percent_of_the_mean_size": 13.6, "mean_absolute_difference_in_changes_between_members_as_percent_of_their_mean_size": null}}}, {"quantity": "the classical barrier to capturing a hole, in eV, where the level is in the gap and the curves give one under 2.5", "methods_and_checks": ["DFT, in supercells of 120 to 224 sites, with the screened hybrid HSE06, r²SCAN with 1/ε∞ of exact exchange (DD-r²SCAN), the middle-range hybrid HISS and plain r²SCAN. Each has its own band edges and its own curves, along the line between the two charges' minima. A small v is a vacancy. These missed their lab check: half of 16 in HSE06 were 0.12 to 2.3 eV where the measured activation energy is under 0.09, so a high one doesn't show that the real capture is slow."], "members": [{"member": "(+1/0)", "note": "r²SCAN's rests on an extended curve.", "HSE06": 0.07, "DD-r²SCAN": 0.09, "r²SCAN": 0.0}, {"member": "(0/-1)", "note": "Its own record has further notes. HSE06's, DD-r²SCAN's and r²SCAN's rest on an extended curve."}]}]}